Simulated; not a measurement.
{"formula": "C6H4Cl2N2NiS", "space_group": "Pmma", "property": "phonon spectrum", "method": {"name": "harmonic phonons by finite displacements in r²SCAN+rVV10", "program": "The DFT code for the forces and phonopy 4.13 for the interpolation, with our own scripts for the force constants and sums", "known_error": "In our tests of r²SCAN on magnetic insulators, mostly with a U, the highest optical frequency at Γ, without any longitudinal shift, was typically 1% from the measured one and at worst 35% (17 crystals), and the entropy, which lacks the spins' part, up to 22% too low (4)."}, "notes": ["The force constants are from frozen waves at 8 distinct wavevectors, on a superlattice that is at least 7 Å across.", "The LO–TO splitting is from Born charges and ε∞ found by perturbation theory with PBEsol+U, on the crystal as relaxed in PBEsol+U, with a U of 6.2 eV on Ni, so the longitudinal modes and the highest frequency are less sure than the rest.", "The sums over the modes are given whether or not the crystal survives to each temperature, and leave out anharmonicity, thermal expansion and the spins' part.", "An instability between the calculated wavevectors could be missed, as could a weak one to a uniform strain.", "The Debye temperature is that of a Debye spectrum with the same mean frequency, and can lie far from the usual one, which rests on the sound waves.", "The dispersion's lines are in the reciprocal axes of the conventional cell, and run from Γ up to the wave that doubles the primitive cell. A point with * is interpolated, which is least sure for the lowest branches, and can make a real mode imaginary. At ζ = 0 the longitudinal modes have their shift for that direction. On a superlattice under 10 Å across, a low mode with * can be off by half or more, as one was in our test of HfVGe. Only the lowest and the highest modes are listed, and … stands for the rest.", "Wavevectors q are in the reciprocal axes of the conventional cell.", "The remaining notes are on the crystal's structure and ground state.", "Without a U, the gap in r²SCAN+rVV10 of a compound with moments on an open d shell can be several times too narrow.", "r²SCAN+rVV10 can choose the wrong magnetic order, or give one to a crystal that really has none."], "caution": "Some of these results are doubtful; see the notes after them.", "structure": {"cell": {"a": 12.598, "b": 3.53, "c": 8.707}, "sites": [["Ni", "2a", 0, 0, 0], ["C", "4i", 0.1361, 0, 0.3741], ["C", "4i", 0.1929, 0, 0.2347], ["C", "4i", 0.1937, 0, 0.5074], ["N", "4i", 0.1527, 0, 0.0908], ["H", "4i", 0.0505, 0, 0.3731], ["H", "4i", 0.1525, 0, 0.6166], ["S", "2e", 0.25, 0, 0.9691], ["Cl", "4j", 0.0516, 0.5, 0.8269]], "relaxed_in": "r²SCAN+rVV10", "starting_structure": "a measured one from the Crystallography Open Database"}, "values": {"has_imaginary_modes": null, "highest_frequency_cm-1": 3228, "optical_frequencies_at_gamma_cm-1": [18, 37, 44, 64, 86, 93, 105, 112, 129, 133, 151, 151, 151, 159, 166, 169, 171, 174, 176, 180, 186, 217, 218, 218, 233, 238, 238, 260, 264, 286, 305, 414, 418, 422, 428, 506, 509, 529, 535, 548, 549, 608, 609, 678, 678, 734, 741, 772, 775, 845, 852, 866, 867, 888, 889, 912, 916, 945, 945, 958, 960, 995, 998, 1025, 1032, 1162, 1163, 1179, 1185, 1264, 1273, 1310, 1312, 1357, 1357, 1395, 1396, 1466, 1470, 1508, 1510, 1568, 1569, 1629, 1631, 3177, 3177, 3187, 3187, 3225, 3227, 3228, 3228], "frequencies_at_zone_boundary_cm-1": {"q = (0, 0, 1/2)": [8, 27, 32, 42, 46, 49, 54, 85, 93, 103, 112, 122, 126, 138, 150, 160, 163, 165, 171, 172, 172, 177, 182, 185, 218, 218, 218, 233, 238, 239, 263, 265, 288, 305, 415, 417, 424, 424, 506, 507, 532, 533, 548, 549, 609, 611, 677, 678, 734, 741, 772, 775, 846, 851, 866, 869, 888, 891, 912, 916, 943, 944, 958, 960, 995, 998, 1025, 1032, 1162, 1163, 1178, 1185, 1263, 1273, 1311, 1314, 1356, 1359, 1396, 1396, 1466, 1470, 1509, 1509, 1569, 1569, 1631, 1631, 3177, 3177, 3187, 3187, 3225, 3227, 3228, 3228], "q = (1/2, 0, 0)": [9, 9, 33, 33, 40, 40, 77, 77, 96, 96, 114, 114, 142, 142, 147, 147, 165, 165, 168, 168, 178, 178, 191, 191, 218, 218, 226, 226, 239, 239, 263, 263, 296, 296, 416, 416, 427, 427, 508, 508, 532, 532, 549, 549, 609, 609, 678, 678, 737, 737, 774, 774, 848, 848, 866, 866, 890, 890, 914, 914, 946, 946, 959, 959, 996, 996, 1029, 1029, 1163, 1163, 1182, 1182, 1268, 1268, 1311, 1311, 1357, 1357, 1395, 1395, 1468, 1468, 1510, 1510, 1569, 1569, 1630, 1630, 3177, 3177, 3187, 3187, 3226, 3226, 3228, 3228], "q = (1/2, 0, 1/2)": [20, 20, 39, 39, 44, 44, 82, 82, 96, 96, 109, 109, 135, 135, 148, 148, 167, 167, 168, 168, 180, 180, 187, 187, 218, 218, 224, 224, 240, 240, 264, 264, 297, 297, 416, 416, 425, 425, 506, 506, 533, 533, 548, 548, 610, 610, 677, 677, 738, 738, 774, 774, 848, 848, 867, 867, 890, 890, 914, 914, 944, 944, 959, 959, 996, 996, 1028, 1028, 1164, 1164, 1180, 1180, 1268, 1268, 1312, 1312, 1358, 1358, 1396, 1396, 1468, 1468, 1509, 1509, 1569, 1569, 1632, 1632, 3177, 3177, 3187, 3187, 3226, 3226, 3228, 3228], "q = (0, 1/2, 0)": [80, 80, 95, 98, 98, 99, 112, 112, 123, 138, 145, 157, 167, 168, 168, 169, 170, 174, 184, 186, 188, 194, 200, 220, 222, 228, 232, 238, 240, 241, 250, 250, 307, 331, 420, 421, 423, 434, 503, 505, 543, 548, 555, 556, 606, 606, 672, 672, 748, 764, 779, 784, 855, 864, 864, 868, 885, 886, 900, 904, 939, 942, 965, 970, 999, 1004, 1021, 1028, 1160, 1160, 1175, 1181, 1261, 1270, 1301, 1303, 1354, 1356, 1389, 1390, 1460, 1465, 1502, 1504, 1564, 1566, 1626, 1628, 3177, 3177, 3186, 3187, 3225, 3226, 3227, 3228], "q = (0, 1/2, 1/2)": [80, 85, 94, 94, 96, 112, 116, 120, 122, 132, 133, 160, 162, 164, 166, 167, 168, 178, 186, 191, 196, 199, 202, 211, 216, 230, 232, 238, 238, 241, 250, 250, 311, 325, 419, 423, 428, 429, 501, 502, 547, 548, 554, 557, 606, 608, 671, 671, 748, 764, 780, 783, 855, 864, 866, 868, 884, 886, 900, 904, 939, 941, 965, 970, 998, 1004, 1021, 1028, 1159, 1160, 1174, 1180, 1261, 1270, 1302, 1303, 1354, 1356, 1390, 1390, 1460, 1465, 1502, 1504, 1564, 1566, 1626, 1628, 3177, 3177, 3186, 3187, 3225, 3226, 3227, 3228], "q = (1/2, 1/2, 0)": [86, 86, 94, 94, 96, 96, 118, 118, 134, 134, 142, 142, 163, 163, 168, 168, 173, 173, 184, 184, 191, 191, 218, 218, 220, 220, 233, 233, 243, 243, 250, 250, 320, 320, 420, 420, 429, 429, 504, 504, 545, 545, 556, 556, 606, 606, 672, 672, 755, 755, 782, 782, 862, 862, 864, 864, 885, 885, 902, 902, 941, 941, 967, 967, 1002, 1002, 1025, 1025, 1160, 1160, 1178, 1178, 1266, 1266, 1302, 1302, 1355, 1355, 1390, 1390, 1463, 1463, 1503, 1503, 1565, 1565, 1627, 1627, 3177, 3177, 3186, 3186, 3226, 3226, 3228, 3228], "q = (1/2, 1/2, 1/2)": [87, 87, 93, 93, 98, 98, 127, 127, 133, 133, 134, 134, 158, 158, 167, 167, 174, 174, 190, 190, 197, 197, 214, 214, 218, 218, 233, 233, 242, 242, 250, 250, 318, 318, 421, 421, 429, 429, 502, 502, 547, 547, 556, 556, 607, 607, 671, 671, 755, 755, 782, 782, 862, 862, 865, 865, 885, 885, 902, 902, 940, 940, 967, 967, 1002, 1002, 1025, 1025, 1160, 1160, 1177, 1177, 1265, 1265, 1303, 1303, 1355, 1355, 1390, 1390, 1462, 1462, 1503, 1503, 1565, 1565, 1627, 1627, 3177, 3177, 3186, 3186, 3226, 3226, 3227, 3227]}, "dispersion_cm-1": {"(ζ, 0, 0)": {"ζ = 0": [0, 0, 0, 18, 37, 44, 64, 86, 93, 105, 112, 129, 133, 151, 151, 152, 159, "…", 3187, 3225, 3227, 3228, 3228], "ζ = 1/4*": [3, 15, 16, 35, 38, 42, 57, 89, 102, 102, 103, 122, 136, 148, 149, "…", 3187, 3226, 3227, 3228, 3228], "ζ = 1/2": [9, 9, 33, 33, 40, 40, 77, 77, 96, 96, 114, 114, 142, 142, 147, 147, 165, 165, 168, 168, 178, 178, 191, 191, 218, 218, 226, 226, 239, 239, "…", 1630, 1630, 3177, 3177, 3187, 3187, 3226, 3226, 3228, 3228]}, "(0, ζ, 0)": {"ζ = 0": [0, 0, 0, 18, 37, 44, 64, 86, 93, 105, 112, 129, 135, 151, 151, 151, 159, 166, "…", 3187, 3225, 3227, 3228, 3228], "ζ = 1/4*": [41, 43, 82, 87, 90, 93, 95, 100, 109, 116, 116, 143, 153, 153, 156, 164, "…", 3187, 3225, 3227, 3228, 3228], "ζ = 1/2": [80, 80, 95, 97, 98, 99, 111, 112, 123, 138, 145, 157, 167, 168, 168, "…", 3187, 3225, 3226, 3227, 3228]}, "(0, 0, ζ)": {"ζ = 0": [0, 0, 0, 18, 37, 44, 64, 86, 93, 105, 112, 129, 133, 151, 151, 151, 159, 166, "…", 3187, 3225, 3227, 3228, 3228], "ζ = 1/4*": [4, 23, 23, 32, 41, 43, 59, 86, 94, 107, 108, 126, 129, 145, 150, "…", 3187, 3225, 3227, 3228, 3228], "ζ = 1/2": [8, 27, 32, 42, 46, 49, 54, 85, 93, 103, 112, 122, 126, 139, 150, "…", 3187, 3225, 3227, 3228, 3228]}}, "density_of_states": {"bin_width_cm-1": 200, "percent_of_modes": [24, 11, 10, 8, 14, 7, 8, 6, 2, 0, 0, 0, 0, 0, 0, 4, 4]}, "mean_frequency_cm-1": 879, "mean_frequency_by_element_cm-1": {"Ni": 188, "C": 863, "N": 684, "H": 1652, "S": 361, "Cl": 180}, "debye_temperature_of_the_mean_frequency_K": 1686, "widest_gap_cm-1": 1545, "branch_groups": [{"branches": 32, "range_cm-1": [0, 269], "kinetic_energy_percent": {"Cl": 37, "C": 25, "Ni": 18, "S": 10}}, {"branches": 2, "range_cm-1": [286, 331], "kinetic_energy_percent": {"N": 67, "C": 21}}, {"branches": 4, "range_cm-1": [414, 434], "kinetic_energy_percent": {"C": 53, "H": 16, "N": 17, "S": 14}}, {"branches": 2, "range_cm-1": [501, 509], "kinetic_energy_percent": {"C": 54, "S": 37}}, {"branches": 4, "range_cm-1": [529, 557], "kinetic_energy_percent": {"C": 46, "N": 34, "H": 16}}, {"branches": 2, "range_cm-1": [606, 611], "kinetic_energy_percent": {"C": 73, "N": 17}}, {"branches": 2, "range_cm-1": [671, 678], "kinetic_energy_percent": {"C": 63, "S": 23}}, {"branches": 2, "range_cm-1": [734, 764], "kinetic_energy_percent": {"H": 70, "C": 29}}, {"branches": 2, "range_cm-1": [772, 784], "kinetic_energy_percent": {"C": 73, "H": 23}}, {"branches": 4, "range_cm-1": [845, 869], "kinetic_energy_percent": {"C": 37, "N": 31, "H": 31}}, {"branches": 2, "range_cm-1": [884, 893], "kinetic_energy_percent": {"N": 53, "C": 29, "S": 13}}, {"branches": 2, "range_cm-1": [900, 916], "kinetic_energy_percent": {"N": 76, "S": 12, "C": 11}}, {"branches": 2, "range_cm-1": [939, 947], "kinetic_energy_percent": {"N": 44, "C": 41, "S": 10}}, {"branches": 2, "range_cm-1": [958, 970], "kinetic_energy_percent": {"H": 73, "C": 27}}, {"branches": 2, "range_cm-1": [995, 1004], "kinetic_energy_percent": {"H": 73, "C": 27}}, {"branches": 2, "range_cm-1": [1021, 1032], "kinetic_energy_percent": {"C": 58, "H": 41}}, {"branches": 2, "range_cm-1": [1159, 1164], "kinetic_energy_percent": {"H": 67, "C": 29}}, {"branches": 2, "range_cm-1": [1174, 1185], "kinetic_energy_percent": {"H": 81, "C": 14}}, {"branches": 2, "range_cm-1": [1261, 1273], "kinetic_energy_percent": {"C": 48, "H": 40, "N": 12}}, {"branches": 2, "range_cm-1": [1301, 1314], "kinetic_energy_percent": {"C": 56, "N": 23, "H": 20}}, {"branches": 2, "range_cm-1": [1354, 1359], "kinetic_energy_percent": {"C": 43, "H": 39, "N": 18}}, {"branches": 2, "range_cm-1": [1389, 1396], "kinetic_energy_percent": {"C": 87, "H": 11}}, {"branches": 2, "range_cm-1": [1460, 1470], "kinetic_energy_percent": {"C": 66, "H": 33}}, {"branches": 2, "range_cm-1": [1502, 1510], "kinetic_energy_percent": {"C": 71, "H": 24}}, {"branches": 2, "range_cm-1": [1564, 1570], "kinetic_energy_percent": {"C": 88, "H": 11}}, {"branches": 2, "range_cm-1": [1626, 1632], "kinetic_energy_percent": {"C": 88, "H": 12}}, {"branches": 2, "range_cm-1": [3177, 3177], "kinetic_energy_percent": {"H": 92}}, {"branches": 2, "range_cm-1": [3186, 3187], "kinetic_energy_percent": {"H": 92}}, {"branches": 4, "range_cm-1": [3225, 3228], "kinetic_energy_percent": {"H": 92}}], "zero_point_energy_meV_per_atom": 163.5, "vibrational_free_energy_meV_per_atom": {"50 K": 163, "100 K": 162, "200 K": 155, "298 K": 143, "600 K": 83, "1000 K": -38}, "vibrational_entropy_J_per_K_mol_atoms": {"50 K": 1.3, "100 K": 4.1, "200 K": 9.3, "298 K": 13.6, "600 K": 24.1, "1000 K": 34.0}, "isochoric_heat_capacity_J_per_K_mol_atoms": {"50 K": 2.5, "100 K": 5.7, "200 K": 9.4, "298 K": 12.1, "600 K": 17.8, "1000 K": 21.0}, "isochoric_specific_heat_at_298_K_J_per_g_K": 0.731, "mean_on_site_force_constant_N_per_m": {"Ni": 141, "C": 786, "N": 499, "H": 230, "S": 403, "Cl": 75}, "rms_displacement_along_one_axis_at_298_K_Å": null, "rms_displacement_along_one_axis_at_0_K_Å": null, "rms_displacement_by_axis_at_298_K_Å": null}, "ground_state": {"method": "r²SCAN+rVV10", "program": "dft", "energy_above_hull_meV_per_atom": 249, "magnetic_order": "antiferromagnetic"}, "notes_on_the_results": {"notes": ["The mode of 9 cm⁻¹ at q = (1/2, 0, 0) is within the calculation's noise of zero, and so might be imaginary.", "The optical frequencies at Γ are without the shift of the longitudinal modes, which takes none above the highest.", "The zone's boundary is listed only where a wave doubles the cell. The softest mode there has 36% of its kinetic energy on S, 23% on Cl, 21% on Ni and 13% on N, and moves the atoms mostly along b. S moves furthest.", "A mode at Γ or on the zone's boundary is too soft, beside the calculation's noise, to be sure of its frequency or that it's real, so the displacements are unsettled and may be far off, and the sums at 50 to 200 K are less sure than the rest.", "The forces are those of its calculated antiferromagnetic order at 0 K."]}, "run_times": {"this_property": ["r²SCAN+rVV10 single point, 148 runs (spin-polarised): from 21 s (32 atoms, 64 k-points) to 87 s (64 atoms, 32 k-points) on 16 vCPUs, summing to 2.0 h.", "PBEsol+U single point (32 atoms, 32 k-points, spin-polarised): 31 s on 4 vCPUs (AMD EPYC).", "PBEsol+U relaxation, 2 runs (32 atoms, spin-polarised): 21 s (96 k-points, 2 steps) and 28 s (32 k-points, 10 steps) on 16 vCPUs (AMD EPYC).", "PBEsol+U single point with band energies, 4 runs (32 atoms, 96 k-points, spin-polarised): from 17 s (bands at 13 k-points) to 32 s (bands at 69 k-points) on 16 vCPUs (AMD EPYC), summing to 89 s.", "PBEsol+U DFPT permittivity and Born charges with their ground state (32 atoms, 48 k-points, further k-points of its own for the field's response, spin-polarised): 73 s on 16 vCPUs (AMD EPYC).", "phonopy, phonon spectrum and thermal properties from given force constants (32 atoms): 6 s on 4 vCPUs (AMD EPYC).", "phonopy, phonon density of states from given force constants (32 atoms): 3 s on 4 vCPUs (AMD EPYC).", "phonopy, phonon dispersion from given force constants (32 atoms): 3 s on 4 vCPUs (AMD EPYC).", "Together these used 33 vCPU-hours."]}}